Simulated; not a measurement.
{"formula": "MgZnSe2", "space_group": "P-4m2", "property": "a dopant's or impurity's charge states, levels and formation energy", "of": {"defect": "Be on Zn's site"}, "series": ["Guests on Zn's site in MgZnSe2 (P-4m2)", "Be on Zn's site in different crystals"], "results": {"r²SCAN+rVV10": {"method": {"name": "r²SCAN+rVV10 supercell at one k-point, searched from several starting structures in PBEsol, corrected for its size, and set against HSE06's band edges, with the energies of the states that are stable or nearly so from a larger supercell of 96 atoms", "program": "VASP 6.6.1 for the supercells and the alignment of the band edges, and our DFT code for the host's permittivities, gap in HSE06 and competing phases, with our own scripts for the search, the relaxations and the size correction", "known_error": "As it's run here, against 16 measured levels of s and p elements on a site (12 in Si or Ge), this method was 0.09 eV off on average, or 7% of the gap (34% at worst), where guessing mid-gap is 31% off. That passed our mark. It gave no value for 2 more. The tests of the method as it's run here weren't blind: the calculation, and our rules for which values count, were refined after results on those cases had been seen, though nothing was fitted to them. Formation energies were checked only for 8 interstitial 3d metals in Si, and were 0.43 eV (16%) from measured ones on average, and mostly too low.", "formation_energies": "They are VASP's, all raised by 0.02 eV, which is our DFT code's difference from it on single points at a charge of 0, each with its own elements. That is because VASP's PAW files here are lighter."}, "values": {"host_band_gap_in_HSE06_eV": 2.94, "stable_charges": [0], "transition_levels": [], "formation_energy_with_fermi_level_at_valence_band_top_eV": {"+2": 0.71, "0": 0.26}, "formation_energy_with_fermi_level_in_mid_gap_eV": 0.26, "growth_for_these_energies": {"favours_the_defect": "most", "chemical_potentials_from_elements_at_0_K_eV": {"Be": -1.81, "Zn": -1.59}, "in_equilibrium_with": ["the phases into which the crystal would decompose, in its place", "solid ZnSe from the Materials Project", "solid BeSe from the Materials Project"]}}, "bader_charges": {"method": "Bader's partition of r²SCAN+rVV10's density in our DFT code, on VASP's structures and spins, in units of e. They are usually much smaller than formal charges.", "by_the_cell's_charge": {"0": {"guest": 1.65, "atom_that_it_replaces": 0.85, "nearest_neighbours": [{"element": "Se", "count": 4, "mean_charge": -1.44, "in_the_perfect_crystal": -1.25}]}}}, "second_code": {"method": "Our DFT code repeated the stable states in r²SCAN+rVV10 as single points on VASP's structures and spins, with its own PAW files and its own energies of the elements. It then searched each for a lower electronic state, with the spin free and the atoms held. The structures, the band edges, any change in a larger supercell and any hydrogen-like estimate are taken from the first calculation, so those aren't checked.", "formation_energy_from_the_elements_in_mid_gap": {"VASP_eV": 0.01, "dft_eV": 0.03}, "search_by_charge": {"0": "It found no state more than 0.05 eV lower."}}}, "HSE06": {"method": {"name": "HSE06 supercell at one k-point, with the atoms relaxed from where r²SCAN+rVV10 left them after a search in PBEsol, and corrected for its size, with r²SCAN+rVV10's changes of energy in a larger supercell of 96 atoms", "program": "Our DFT code, after the semilocal runs in VASP 6.6.1, with our own scripts for the search, the relaxations and the size correction", "known_error": "As it's run here, against 18 measured levels of s and p elements on a site (13 in Si or Ge), this method was 0.08 eV off on average, or 9% of the gap (36% at worst), and mostly too high, where guessing mid-gap is 32% off. That passed our mark. The tests of the method as it's run here weren't blind: the calculation, and our rules for which values count, were refined after results on those cases had been seen, though nothing was fitted to them."}, "values": {"host_band_gap_eV": 2.94, "stable_charges": [0], "transition_levels": []}}, "DD-RSH-CAM": {"method": {"name": "DD-RSH-CAM supercell at one k-point, with the atoms relaxed from where r²SCAN+rVV10 left them after a search in PBEsol, and corrected for its size, with r²SCAN+rVV10's changes of energy in a larger supercell of 96 atoms", "program": "Our DFT code, after the semilocal runs in VASP 6.6.1, with our own scripts for the search, the relaxations and the size correction", "known_error": "As it's run here, against 16 measured levels of s and p elements on a site (13 in Si or Ge), this method was 0.10 eV off on average, or 10% of the gap (42% at worst), and mostly too high, where guessing mid-gap is 31% off. That passed our mark. It gave no value for 2 more. The tests of the method as it's run here weren't blind: the calculation, and our rules for which values count, were refined after results on those cases had been seen, though nothing was fitted to them."}, "values": {"host_band_gap_eV": 3.75, "stable_charges": [2, 0], "further_charges_may_be_stable": true, "transition_levels": [{"charges": "+2/0", "above_valence_band_eV": 0.23, "below_conduction_band_eV": 3.52}]}}}, "agreement": "The functionals r²SCAN+rVV10, HSE06 and DD-RSH-CAM disagree on whether this defect can turn positive (a donor level): in r²SCAN+rVV10 and HSE06 it is stable at a charge of 0; in DD-RSH-CAM at +2 and 0. A level counts here however deep it is, and needn't dope the crystal. Further charges may be stable in DD-RSH-CAM. No level has a value in two of them. These results aren't independent: the hybrids start from r²SCAN+rVV10's structures and spins, or from each other's, and try no other charge, and r²SCAN+rVV10 takes HSE06's band edges.", "formation_energy_from_the_elements_in_mid_gap": {"about": "The guest comes from its element at 0 K, and any atom that it replaces returns to its own, so no compound limits their chemical potentials. The Fermi level is in the middle of HSE06's gap, and each method has its own lowest charge there. The elements have r²SCAN's structures and magnetic orders in each method, but for weak moments and moves worth under 0.05 eV, and any change that r²SCAN found in a larger supercell is added in each. Unless it's noted otherwise, the r²SCAN and rev-vdW-DF2 values are VASP's, shifted by our DFT code's difference from it on single points in r²SCAN. The HSE06 value comes from the same code and supercells as its levels, with no dispersion forces. The rev-vdW-DF2 value comes from single points in VASP on r²SCAN's structures and spins, at each charge within 0.5 eV of the lowest in r²SCAN. HSE06's and rev-vdW-DF2's formation energies haven't been checked against measurements.", "r²SCAN+rVV10": {"program": "VASP, shifted towards our DFT code", "charge": 0, "energy_eV": 0.03}, "HSE06": {"program": "our DFT code", "charge": 0, "energy_eV": 0.08, "by_charge_with_fermi_level_at_valence_band_top_eV": {"0": 0.08}}, "rev-vdW-DF2": {"program": "VASP, shifted towards our DFT code", "charge": 0, "energy_eV": -0.14}, "agreement": {"on_the_sign": "too near zero to tell", "spread_eV": 0.22}}, "explaining_quantities": {"about": "These are for the first supercell, and the charges that came out stable, except those whose energy is only an estimate. Each functional relaxes from the last one's structure, and stops once it's predicted to gain under 8 meV more (16 in r²SCAN, after its first step), so distances may be a few hundredths of an Å off its own minimum, or still the last one's. One k-point can split bonds that should be equal, by as much as 6% for a soft centre in a narrow gap, and so a splitting of that size doesn't show a real distortion. A guest's move off its site may be false too. Orbitals are Kohn–Sham ones at the supercell's one k-point, which misses the band edges, and count from that functional's own valence-band top with no correction for the cell's charge, so they aren't transition levels. The nearest atoms needn't all be bonded.", "host_band_edges_on_r²SCAN+rVV10's_structure_with_the_mean_potentials_aligned": {"r²SCAN+rVV10": {"valence_band_top_eV": 0.0, "conduction_band_bottom_eV": 2.42}, "HSE06": {"valence_band_top_eV": -0.35, "conduction_band_bottom_eV": 2.6}}, "host_static_permittivity_in_r²SCAN_principal_values": [7.8, 8.1, 8.1], "r²SCAN+rVV10": {"moments_and_shares": "within VASP's atomic spheres", "nearest_atoms_of_the_replaced_atom_Å": {"Se": [2.47, 2.47, 2.47, 2.47]}, "by_charge": {"0": {"no_atom_moved_in_this_functional": true, "nearest_atoms_Å": {"Se": [2.29, 2.29, 2.29, 2.29]}, "guest_off_its_site_Å": 0.01, "largest_move_of_a_host_atom_Å": 0.18, "the_cell's_moment_μB": 0, "highest_filled_orbital": {"eV": -0.23, "percent_on_the_guest": 0}, "lowest_empty_orbital": {"eV": 3.37, "percent_on_the_guest": 1}}}}, "HSE06": {"moments_and_shares": "Hirshfeld's and Voronoi's, in our DFT code", "nearest_atoms_of_the_replaced_atom_Å": {"Se": [2.47, 2.47, 2.47, 2.47]}, "by_charge": {"0": {"no_atom_moved_in_this_functional": true, "nearest_atoms_Å": {"Se": [2.29, 2.29, 2.29, 2.3]}, "guest_off_its_site_Å": 0.01, "largest_move_of_a_host_atom_Å": 0.18, "the_cell's_moment_μB": 0, "highest_filled_orbital": {"eV": -0.25, "percent_on_the_guest": 0}, "lowest_empty_orbital": {"eV": 3.95, "percent_on_the_guest": 2}}}}, "DD-RSH-CAM": {"moments_and_shares": "Hirshfeld's and Voronoi's, in our DFT code", "nearest_atoms_of_the_replaced_atom_Å": {"Se": [2.48, 2.48, 2.48, 2.48]}, "by_charge": {"+2": {"nearest_atoms_Å": {"Se": [2.17, 2.17, 2.29, 2.29]}, "guest_off_its_site_Å": 0.41, "largest_move_of_a_host_atom_Å": 0.88, "the_cell's_moment_μB": 0, "highest_filled_orbital": {"eV": -0.31, "percent_on_the_guest": 0}, "lowest_empty_orbital": {"eV": 3.12, "percent_on_the_guest": 1}}, "0": {"nearest_atoms_Å": {"Se": [2.28, 2.28, 2.28, 2.28]}, "guest_off_its_site_Å": 0.0, "largest_move_of_a_host_atom_Å": 0.2, "the_cell's_moment_μB": 0, "highest_filled_orbital": {"eV": -0.25, "percent_on_the_guest": 0}, "lowest_empty_orbital": {"eV": 4.76, "percent_on_the_guest": 2}}}}}, "structure": {"host": {"relaxed_in": "r²SCAN+rVV10", "relaxed_by": "our DFT code", "cell": {"a": 4.081, "c": 5.816}, "sites": [["Mg", "1a", 0, 0, 0], ["Zn", "1c", 0.5, 0.5, 0.5], ["Se", "2g", 0, 0.5, 0.2628]], "starting_structure": "an ordered model of a disordered alloy, made by putting other elements into a structure from the Materials Project or the Crystallography Open Database and relaxing it with the learned potential PET-OMat"}, "defect_in_r²SCAN+rVV10": {"supercell_vectors_Å": [[-4.081, -8.161, -5.816], [4.081, -8.161, 5.816], [-8.161, 4.081, 5.816]], "the_16_nearest_atoms_from_the_guest_by_charge_Å": {"0": [["Se", 0.0, -1.9, 1.28], ["Se", 1.89, 0.0, -1.3], ["Se", 0.0, 1.9, 1.28], ["Se", -1.89, 0.0, -1.3], ["Zn", -4.01, 0.01, 0.0], ["Zn", 4.02, -0.01, -0.02], ["Zn", -0.01, -4.04, -0.01], ["Zn", 0.01, 4.04, -0.01], ["Mg", -2.01, -2.02, 2.86], ["Mg", 2.01, -2.02, 2.87], ["Mg", 2.01, 2.02, 2.87], ["Mg", -2.02, 2.02, 2.87], ["Mg", 2.02, 2.02, -2.87], ["Mg", -2.01, -2.02, -2.88], ["Mg", 2.02, -2.01, -2.88], ["Mg", -2.02, 2.02, -2.88]]}}}, "notes": {"on all the methods": ["Charges from +2 to −2 were calculated, in a supercell of 48 atoms whose images lie 10.8 Å apart. There, at one mean-value k-point, away from Γ, VASP relaxed 35 defect structures with PBEsol, and then, with r²SCAN+rVV10, the best at each charge that the defect held. A relaxation stops, often at its first step in the second functional, once it is predicted to gain under 4 meV more in the first or 8 meV in the second (16 after its first step), and that gain is counted. One that runs out of steps may have up to 50 meV left. The size correction (after Kumagai and Oba) uses a static permittivity of 7.8 to 8.1 by axis. Of the structures in PBEsol, 16 began from random distortions, at charges of +2 and 0, and twelve of these came to no usable end. Where PBEsol left other forms near the best there, the lowest few were relaxed in r²SCAN+rVV10 too. Last, two in PBEsol began from the best structure of a nearby charge. That stage found no clearly lower state that is counted.", "An electron that might trap itself beside it wasn't sought.", "Only the nearest neighbours are listed, so longer bonds may be left out.", "Every value leaves out spin–orbit coupling, which in r²SCAN+rVV10 narrows the host's gap by 0.12 eV (5%).", "The host was relaxed with its symmetry kept. On a coarser k-mesh that both codes took, VASP's gap with the supercell's PAW files differs from our DFT code's in HSE06 by −0.015 eV (−0.5%), and in DD-RSH-CAM by −0.023 eV (−0.6%).", "DD-RSH-CAM's share of exact exchange comes from the electronic permittivity in r²SCAN, and wasn't made self-consistent. Fitted to the screening in the random-phase approximation on r²SCAN's bands, its inverse range is 1.19 Å⁻¹.", "The search can still miss a lower structure. In 91 settled defects of a random sample, twelve further random starting structures at each charge that they held lowered the least energy at some Fermi level by over 0.1 eV in 11, in r²SCAN's first supercell. The median of those falls was 0.4 eV (17% of the gap), and the largest 1.9 eV. Counting unstable charges too, 27 of 424 states fell by over 0.1 eV. This record's values include no such further random structures.", "To scale any error here, 0.1 eV is 3.4% of this crystal's gap in HSE06. The tests and other runs of ours that the methods' notes cite mostly used earlier builds of the programs."], "on r²SCAN+rVV10": ["Aligned by the mean electrostatic potential, HSE06's valence-band top lies 0.35 eV below r²SCAN+rVV10's, and its conduction-band bottom 0.18 eV above r²SCAN+rVV10's, whose gap is 2.42 eV with the supercell's settings. Unless it is said below, a deep level stays put while those edges move, so its depth changes by that edge's shift.", "With r²SCAN+rVV10, VASP also relaxed the states that are stable or nearly so in a larger supercell, of 96 atoms whose images lie 14.2 Å apart, and corrected them likewise. That changed their energies by 0.00 eV at 0. The results include those changes, while the structures are the first cell's. Any other charge takes the change of the nearest one that was repeated. Counting from the valence-band top, the first cell alone gave no level in the gap.", "The defect is neutral at every Fermi level, with no level in the gap. No positive state was found to be stable in the gap (though the crossing (+2/0) lies only 0.23 eV inside the valence band).", "At a charge of 0, it has 4 Se at 2.29 Å, where Zn had 4 Se at 2.46 Å.", "At a charge of +2 it or the atoms near it can rearrange, but the best such structure that was found misses being stable by 0.45 eV where it comes nearest: it has 4 Se at 2.18 to 2.30 Å, where Zn had 4 Se at 2.46 Å, and lies 0.4 Å off the site, and 2 Se atoms have moved 0.8 to 0.9 Å off their sites, and two Se have formed a bond of 2.42 Å.", "These energies put the crystal 29 meV per atom above its competing phases of other formulas, which is within the functional's error, so it is taken as level with them, which narrows the chemical potentials' range or fixes them.", "HSE06 often makes so wide a gap too narrow, by a few tenths of an eV or, in the widest, by over 2 eV, so levels may lie further from one edge or both than is given, and one just inside the true gap may be missed. The edges' error also passes into the formation energies of charged states, and of those with a shallow or localised carrier.", "The chemical potentials rest on energies at 0 K in r²SCAN+rVV10, by our DFT code, of the elements, the host and any competing phases, each relaxed within its symmetry and searched for lower magnetic states in small cells. Those phases were picked from lists of known and predicted crystals by earlier calculations and learned potentials' estimates, so one may have been missed. Unmeasured cells that seem to be only the host with a little of the guest weren't counted.", "The formation energy depends only on the difference between the two chemical potentials, and other pairs may give the same."], "on HSE06": ["Our DFT code then relaxed the perfect cell and two of the defect's structures in HSE06, on the same lattice but without dispersion forces. The perfect cell's atoms moved by up to 0.01 Å, which gained 0.00 eV, and the defect's structures were given the same moves beforehand. The valence-band top and the gap of 2.94 eV are HSE06's by our DFT code for the crystal's own cell, whose atoms were relaxed likewise, but on a k-mesh and with its symmetry kept. That hardly changed the gap.", "At each structure's end our DFT code searched for a lower electronic state, with the net spin free. The atoms were held in that search, so it can miss a state that is lower only once they have moved. For the states that count it found none more than 0.03 eV lower.", "With r²SCAN+rVV10, VASP also relaxed the states that are stable or nearly so in a larger supercell, of 96 atoms whose images lie 14.2 Å apart, and corrected them likewise. That changed their energies by 0.00 eV at 0. HSE06 wasn't run in that cell, and its energies at those charges are given the same changes. Any other charge takes the change of the nearest one that was repeated.", "The defect is neutral at every Fermi level, with no level found in the gap. No positive state was found to be stable in the gap (though the crossing (+2/0) lies only 0.12 eV inside the valence band). No negative state was found to be stable in the gap.", "Counting from the valence-band top, the study from r²SCAN+rVV10's energies, in the same gap, has no level in the gap.", "At a charge of 0, it has 4 Se at 2.29 Å, where Zn had 4 Se at 2.47 Å.", "At a charge of +2 it can rearrange, but the best such structure that was found misses being stable by 0.23 eV where it comes nearest: it has 4 Se at 2.17 to 2.29 Å, where Zn had 4 Se at 2.47 Å, and lies 0.4 Å off the site, and 2 Se atoms have moved 0.9 Å off their sites, and two Se have formed a bond of 2.37 Å.", "The defect's own relaxation in HSE06 gained 0.01 eV at +2 and 0.00 eV at 0.", "HSE06 often makes so wide a gap too narrow, by a few tenths of an eV or, in the widest, by over 2 eV, so levels may lie further from one edge or both than is given, and one just inside the true gap may be missed."], "on DD-RSH-CAM": ["Our DFT code then relaxed the perfect cell and two of the defect's structures in DD-RSH-CAM, on the same lattice but without dispersion forces. The perfect cell's atoms moved by up to 0.02 Å, which gained 0.04 eV, and the defect's structures were given the same moves beforehand. The valence-band top and the gap of 3.75 eV are DD-RSH-CAM's by our DFT code for the crystal's own cell, whose atoms were relaxed likewise, but on a k-mesh and with its symmetry kept. That widened the gap by 0.01 eV. DD-RSH-CAM's share of exact exchange falls from 100% at short range to 19% at long range, which is the inverse of the crystal's electronic permittivity, and is half way between at 0.4 Å.", "At each structure's end our DFT code searched for a lower electronic state, with the net spin free. The atoms were held in that search, so it can miss a state that is lower only once they have moved. For the states that count it found none more than 0.03 eV lower.", "With r²SCAN+rVV10, VASP also relaxed the states that are stable or nearly so in a larger supercell, of 96 atoms whose images lie 14.2 Å apart, and corrected them likewise. That changed their energies by 0.00 eV at 0. DD-RSH-CAM wasn't run in that cell, and its energies at those charges are given the same changes. Any other charge takes the change of the nearest one that was repeated.", "As the Fermi level rises through the gap, the defect's charge goes from +2 to 0. (+2/0) lies 0.23 eV above the valence-band top and 3.52 eV below the conduction-band bottom. It takes more than one electron at once, and there the charge +1 lies at most 0.23 eV higher (which is what a free hole adds to the charge of 0), so the size of any negative U isn't known. No negative state was found to be stable in the gap.", "Counting from the valence-band top, the study from r²SCAN+rVV10's energies, in HSE06's gap of 2.9 eV, has no level in the gap.", "At a charge of 0, it has 4 Se at 2.28 Å, where Zn had 4 Se at 2.47 Å. At a charge of +2, it has 4 Se at 2.17 to 2.29 Å, where Zn had 4 Se at 2.47 Å, and lies 0.4 Å off the site, and 2 Se atoms have moved 0.9 Å off their sites, and two Se have formed a bond of 2.35 Å.", "The defect's own relaxation in DD-RSH-CAM gained 0.03 eV at +2 and 0.01 eV at 0.", "That near the valence-band top, and at so high a charge, (+2/0) may not lie in the gap at all, given the error of the correction for the cell's size.", "This Be has no valence electron left to give once the defect's charge is 0, so at +2 the further holes are on the host's atoms."]}, "run_times": ["HSE06 single point, with a search for lower states, in our DFT code (48 atoms): 129 s on 8 vCPUs (AMD EPYC).", "HSE06 relaxation, with a search for lower states, in our DFT code, 3 runs (48 atoms): 86 to 304 s each on 8 vCPUs (AMD EPYC, Intel Xeon).", "HSE06 band edges of the host in our DFT code (4 atoms): 5 s on 16 vCPUs (AMD EPYC).", "HSE06 relaxation of the host's own cell in our DFT code (4 atoms): 27 s on 8 vCPUs (Intel Xeon).", "HSE06 band edges of the host in our DFT code (4 atoms): 19 s on 8 vCPUs (Intel Xeon).", "DD-RSH-CAM single point, with a search for lower states, in our DFT code (48 atoms): 221 s on 8 vCPUs (AMD EPYC).", "DD-RSH-CAM relaxation, with a search for lower states, in our DFT code, 3 runs (48 atoms): 173 to 320 s each on 8 vCPUs (AMD EPYC, Intel Xeon).", "DD-RSH-CAM band edges of the host in our DFT code (4 atoms): 6 s on 16 vCPUs (AMD EPYC).", "DD-RSH-CAM relaxation of the host's own cell in our DFT code (4 atoms): 16 s on 8 vCPUs (Intel Xeon).", "DD-RSH-CAM band edges of the host in our DFT code (4 atoms): 14 s on 8 vCPUs (Intel Xeon).", "HSE06 single point of a reference in our DFT code, 2 runs (2 atoms): 12 to 15 s each on 8 vCPUs (AMD EPYC).", "r²SCAN+rVV10 single point, with a search for lower states, in our DFT code, 2 runs (48 atoms): 41 to 71 s each on 8 vCPUs (AMD EPYC, Intel Xeon).", "r²SCAN+rVV10 single point of a reference in our DFT code, 2 runs (2 atoms): 4 s each on 8 vCPUs (AMD EPYC)."]}